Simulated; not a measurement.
{"series": "Core levels after adsorption of Ru(EtCp)(dmpd) on the metals, nitrides and oxides that meet in selective deposition", "what_changes": "the surface", "about": "These values are gathered from the members' own records, and the series may have further members that aren't given here. A pair of members is compared in the methods that have both. The methods disagree on it if two put it in opposite orders, each by more than any stated margin, and it's otherwise too close to tell if one is within that margin. Signs are counted likewise. A percentage is null where the mean size is within the margin. Agreement between methods doesn't show that they're right.", "quantities": [{"quantity": "Ru 3d5/2 binding energy from the Fermi level, in eV", "methods_and_checks": ["Plane-wave PAW DFT in VASP 6.6.1, as the difference of total energies with and without a core hole, corrected on a surface for the hole's periodic images. Each functional takes the same structure, which r²SCAN+rVV10 in our DFT code relaxed, mostly from a learned potential's proposal. Each element's binding energies are tied to one measured line, so the functionals' agreement on their size shows little, and it's their changes between members that test them. The runs have a frozen core, and on our test molecules r²SCAN's 2p shifts of Al, Si, P and S were on average 6 to 7% larger than all-electron PySCF's, by up to 0.6 eV, and some metals' were off by as large a share or more. A small shift whose initial- and final-state parts nearly cancel can be off by a larger one. A member with unlike atoms of an element gives the sort that its note names. Unless the quantity names an element, that atom can be of another element from one member to the next, as the one that binds comes first. Outside metals each face has its own zero, its vacuum level, so a change of binding energy between faces includes that of their potentials, and spectra wouldn't show it as it stands. Members can differ in their site and coverage, and their own records have the known errors."], "members": [{"member": "bare Ru(0001)", "note": "3d5/2 of Ru in Ru(EtCp)(dmpd), bonded to 6 C, and to 3 Ru of the surface; its own record has a doubt; its sort is unchecked against measurements", "r²SCAN": 279.77, "RPBE": 279.77, "PBEsol": 279.74}, {"member": "Ru(0001), with a quarter layer of O in hcp hollows (2×2)", "note": "3d5/2 of Ru in Ru(EtCp)(dmpd), bonded to 10 C; its sort is unchecked against measurements", "r²SCAN": 280.63, "RPBE": 280.56, "PBEsol": 280.47}, {"member": "bare Mo(110)", "note": "3d5/2 of Ru in Ru(EtCp)(dmpd), bonded to 7 C, and to 3 Mo of the surface; its own record has a doubt; its sort is unchecked against measurements", "r²SCAN": 279.9, "RPBE": 279.89, "PBEsol": 279.88}, {"member": "bare W(110)", "note": "3d5/2 of Ru in Ru(EtCp)(dmpd), bonded to 7 C, and to 3 W of the surface; its own record has a doubt; its sort is unchecked against measurements", "r²SCAN": 279.94, "RPBE": 279.93, "PBEsol": 279.93}], "agreement": {"margin": 0.1, "all methods": {"on_each_member's_sign": {"agree": 4, "disagree": 0}, "on_each_pair's_order": {"agree": 5, "disagree": 0, "too_close_to_tell": 1}}, "RPBE against r²SCAN": {"on_each_member's_sign": {"agree": 4, "disagree": 0}, "on_each_pair's_order": {"agree": 5, "disagree": 0, "too_close_to_tell": 1}, "mean_difference": -0.0225, "mean_absolute_difference_as_percent_of_the_mean_size": 0.0, "mean_absolute_difference_in_changes_between_members_as_percent_of_their_mean_size": 8.0}, "PBEsol against r²SCAN": {"on_each_member's_sign": {"agree": 4, "disagree": 0}, "on_each_pair's_order": {"agree": 5, "disagree": 0, "too_close_to_tell": 1}, "mean_difference": -0.055, "mean_absolute_difference_as_percent_of_the_mean_size": 0.0, "mean_absolute_difference_in_changes_between_members_as_percent_of_their_mean_size": 17.6}}}, {"quantity": "shift from free Ru(EtCp)(dmpd)'s Ru bonded to 10 C, in eV", "methods_and_checks": ["Plane-wave PAW DFT in VASP 6.6.1, as the difference of total energies with and without a core hole, corrected on a surface for the hole's periodic images. Each functional takes the same structure, which r²SCAN+rVV10 in our DFT code relaxed, mostly from a learned potential's proposal. Each element's binding energies are tied to one measured line, so the functionals' agreement on their size shows little, and it's their changes between members that test them. The runs have a frozen core, and on our test molecules r²SCAN's 2p shifts of Al, Si, P and S were on average 6 to 7% larger than all-electron PySCF's, by up to 0.6 eV, and some metals' were off by as large a share or more. A small shift whose initial- and final-state parts nearly cancel can be off by a larger one. A member with unlike atoms of an element gives the sort that its note names. Unless the quantity names an element, that atom can be of another element from one member to the next, as the one that binds comes first. Outside metals each face has its own zero, its vacuum level, so a change of binding energy between faces includes that of their potentials, and spectra wouldn't show it as it stands. Members can differ in their site and coverage, and their own records have the known errors."], "members": [{"member": "bare Ru(0001)", "note": "3d5/2 of Ru in Ru(EtCp)(dmpd), bonded to 6 C, and to 3 Ru of the surface; counted from free Ru(EtCp)(dmpd)'s Ru bonded to 10 C; its own record has a doubt; its sort is unchecked against measurements", "r²SCAN": -0.79, "RPBE": -0.86, "PBEsol": -0.62}, {"member": "Ru(0001), with a quarter layer of O in hcp hollows (2×2)", "note": "3d5/2 of Ru in Ru(EtCp)(dmpd), bonded to 10 C; counted from free Ru(EtCp)(dmpd)'s Ru bonded to 10 C; its sort is unchecked against measurements", "r²SCAN": 0.23, "RPBE": 0.08, "PBEsol": 0.24}, {"member": "bare Mo(110)", "note": "3d5/2 of Ru in Ru(EtCp)(dmpd), bonded to 7 C, and to 3 Mo of the surface; counted from free Ru(EtCp)(dmpd)'s Ru bonded to 10 C; its own record has a doubt; its sort is unchecked against measurements", "r²SCAN": -1.08, "RPBE": -1.17, "PBEsol": -0.91}, {"member": "bare W(110)", "note": "3d5/2 of Ru in Ru(EtCp)(dmpd), bonded to 7 C, and to 3 W of the surface; counted from free Ru(EtCp)(dmpd)'s Ru bonded to 10 C; its own record has a doubt; its sort is unchecked against measurements", "r²SCAN": -0.76, "RPBE": -0.89, "PBEsol": -0.69}, {"member": "β-Si₃N₄(0001) with 6.0 NH₂ and 6.0 NH per nm²", "note": "3d5/2 of Ru in Ru(EtCp)(dmpd) (which has no bond to the surface), bonded to 10 C; counted from free Ru(EtCp)(dmpd)'s Ru bonded to 10 C; its sort is unchecked against measurements", "r²SCAN": -0.59, "HSE06": -0.59, "PBEsol": -0.63}, {"member": "hydroxylated α-Al₂O₃(0001), with 15.3 bridging OH per nm²", "note": "3d5/2 of Ru in Ru(EtCp)(dmpd) (which has no bond to the surface), bonded to 10 C; counted from free Ru(EtCp)(dmpd)'s Ru bonded to 10 C; its sort is unchecked against measurements", "r²SCAN": -0.81, "HSE06": -0.83, "PBEsol": -0.84}, {"member": "hydroxylated monoclinic HfO₂(-111), with 2.3 terminal OH and 2.3 bridging OH per nm²", "note": "3d5/2 of Ru in Ru(EtCp)(dmpd), bonded to 10 C; counted from free Ru(EtCp)(dmpd)'s Ru bonded to 10 C; its sort is unchecked against measurements", "r²SCAN": 0.01, "HSE06": 0.03, "PBEsol": -0.05}, {"member": "amorphous SiO₂ with 4.1 OH per nm²", "note": "3d5/2 of Ru in Ru(EtCp)(dmpd) (which has no bond to the surface), bonded to 10 C; counted from free Ru(EtCp)(dmpd)'s Ru bonded to 10 C; its sort is unchecked against measurements", "r²SCAN": 0.26, "HSE06": 0.26, "PBEsol": 0.21}, {"member": "α-cristobalite SiO₂(101) with 4.9 single silanols per nm²", "note": "3d5/2 of Ru in Ru(EtCp)(dmpd) (which has no bond to the surface), bonded to 10 C; counted from free Ru(EtCp)(dmpd)'s Ru bonded to 10 C; its sort is unchecked against measurements", "r²SCAN": 0.38, "HSE06": 0.38, "PBEsol": 0.34}], "agreement": {"margin": 0.1, "all methods": {"on_each_member's_sign": {"agree": 7, "disagree": 0, "too_close_to_tell": 2}, "on_each_pair's_order": {"agree": 28, "disagree": 0, "too_close_to_tell": 8}}, "PBEsol against r²SCAN": {"on_each_member's_sign": {"agree": 8, "disagree": 0, "too_close_to_tell": 1}, "on_each_pair's_order": {"agree": 28, "disagree": 0, "too_close_to_tell": 8}, "mean_difference": 0.0222, "mean_absolute_difference_as_percent_of_the_mean_size": 13.0, "mean_absolute_difference_in_changes_between_members_as_percent_of_their_mean_size": 15.6}, "HSE06 against r²SCAN": {"on_each_member's_sign": {"agree": 4, "disagree": 0, "too_close_to_tell": 1}, "on_each_pair's_order": {"agree": 10, "disagree": 0}, "mean_difference": 0.0, "mean_absolute_difference_as_percent_of_the_mean_size": 2.0, "mean_absolute_difference_in_changes_between_members_as_percent_of_their_mean_size": 2.5}, "RPBE against r²SCAN": {"on_each_member's_sign": {"agree": 3, "disagree": 0, "too_close_to_tell": 1}, "on_each_pair's_order": {"agree": 5, "disagree": 0, "too_close_to_tell": 1}, "mean_difference": -0.11, "mean_absolute_difference_as_percent_of_the_mean_size": 15.4, "mean_absolute_difference_in_changes_between_members_as_percent_of_their_mean_size": 7.1}}}, {"quantity": "C 1s binding energy from the Fermi level, in eV", "methods_and_checks": ["Plane-wave PAW DFT in VASP 6.6.1, as the difference of total energies with and without a core hole, corrected on a surface for the hole's periodic images. Each functional takes the same structure, which r²SCAN+rVV10 in our DFT code relaxed, mostly from a learned potential's proposal. Each element's binding energies are tied to one measured line, so the functionals' agreement on their size shows little, and it's their changes between members that test them. The runs have a frozen core, and on our test molecules r²SCAN's 2p shifts of Al, Si, P and S were on average 6 to 7% larger than all-electron PySCF's, by up to 0.6 eV, and some metals' were off by as large a share or more. A small shift whose initial- and final-state parts nearly cancel can be off by a larger one. A member with unlike atoms of an element gives the sort that its note names. Unless the quantity names an element, that atom can be of another element from one member to the next, as the one that binds comes first. Outside metals each face has its own zero, its vacuum level, so a change of binding energy between faces includes that of their potentials, and spectra wouldn't show it as it stands. Members can differ in their site and coverage, and their own records have the known errors."], "members": [{"member": "bare Ru(0001)", "note": "1s of C in Ru(EtCp)(dmpd), bonded to 2 H and C, and to 3 Ru of the surface; its own record has a doubt; its sort is unchecked against measurements", "r²SCAN": 284.77, "RPBE": 284.82, "PBEsol": 284.92}, {"member": "Ru(0001), with a quarter layer of O in hcp hollows (2×2)", "note": "1s of C in Ru(EtCp)(dmpd), bonded to 2 H, C and Ru, and to Ru of the surface; its sort is unchecked against measurements", "r²SCAN": 284.04, "RPBE": 284.1, "PBEsol": 284.14}, {"member": "bare Mo(110)", "note": "1s of C in Ru(EtCp)(dmpd), bonded to 2 H and C, and to 3 Mo of the surface; its own record has a doubt; its sort is unchecked against measurements", "r²SCAN": 284.34, "RPBE": 284.38, "PBEsol": 284.48}, {"member": "bare W(110)", "note": "1s of C in Ru(EtCp)(dmpd), bonded to 2 H and C, and to 3 W of the surface; its own record has a doubt; its sort is unchecked against measurements", "r²SCAN": 284.47, "RPBE": 284.53, "PBEsol": 284.62}], "agreement": {"margin": 0.1, "all methods": {"on_each_member's_sign": {"agree": 4, "disagree": 0}, "on_each_pair's_order": {"agree": 6, "disagree": 0}}, "RPBE against r²SCAN": {"on_each_member's_sign": {"agree": 4, "disagree": 0}, "on_each_pair's_order": {"agree": 6, "disagree": 0}, "mean_difference": 0.0525, "mean_absolute_difference_as_percent_of_the_mean_size": 0.0, "mean_absolute_difference_in_changes_between_members_as_percent_of_their_mean_size": 3.0}, "PBEsol against r²SCAN": {"on_each_member's_sign": {"agree": 4, "disagree": 0}, "on_each_pair's_order": {"agree": 6, "disagree": 0}, "mean_difference": 0.135, "mean_absolute_difference_as_percent_of_the_mean_size": 0.0, "mean_absolute_difference_in_changes_between_members_as_percent_of_their_mean_size": 6.9}}}, {"quantity": "shift from free Ru(EtCp)(dmpd)'s C bonded to 2 H, C and Ru, in eV", "methods_and_checks": ["Plane-wave PAW DFT in VASP 6.6.1, as the difference of total energies with and without a core hole, corrected on a surface for the hole's periodic images. Each functional takes the same structure, which r²SCAN+rVV10 in our DFT code relaxed, mostly from a learned potential's proposal. Each element's binding energies are tied to one measured line, so the functionals' agreement on their size shows little, and it's their changes between members that test them. The runs have a frozen core, and on our test molecules r²SCAN's 2p shifts of Al, Si, P and S were on average 6 to 7% larger than all-electron PySCF's, by up to 0.6 eV, and some metals' were off by as large a share or more. A small shift whose initial- and final-state parts nearly cancel can be off by a larger one. A member with unlike atoms of an element gives the sort that its note names. Unless the quantity names an element, that atom can be of another element from one member to the next, as the one that binds comes first. Outside metals each face has its own zero, its vacuum level, so a change of binding energy between faces includes that of their potentials, and spectra wouldn't show it as it stands. Members can differ in their site and coverage, and their own records have the known errors."], "members": [{"member": "bare Ru(0001)", "note": "1s of C in Ru(EtCp)(dmpd), bonded to 2 H and C, and to 3 Ru of the surface; counted from free Ru(EtCp)(dmpd)'s C bonded to 2 H, C and Ru; its own record has a doubt; its sort is unchecked against measurements", "r²SCAN": 0.78, "RPBE": 0.68, "PBEsol": 0.91}, {"member": "Ru(0001), with a quarter layer of O in hcp hollows (2×2)", "note": "1s of C in Ru(EtCp)(dmpd), bonded to 2 H, C and Ru, and to Ru of the surface; counted from free Ru(EtCp)(dmpd)'s C bonded to 2 H, C and Ru; its sort is unchecked against measurements", "r²SCAN": 0.22, "RPBE": 0.11, "PBEsol": 0.26}, {"member": "bare Mo(110)", "note": "1s of C in Ru(EtCp)(dmpd), bonded to 2 H and C, and to 3 Mo of the surface; counted from free Ru(EtCp)(dmpd)'s C bonded to 2 H, C and Ru; its own record has a doubt; its sort is unchecked against measurements", "r²SCAN": -0.06, "RPBE": -0.18, "PBEsol": 0.04}, {"member": "bare W(110)", "note": "1s of C in Ru(EtCp)(dmpd), bonded to 2 H and C, and to 3 W of the surface; counted from free Ru(EtCp)(dmpd)'s C bonded to 2 H, C and Ru; its own record has a doubt; its sort is unchecked against measurements", "r²SCAN": 0.36, "RPBE": 0.21, "PBEsol": 0.35}, {"member": "β-Si₃N₄(0001) with 6.0 NH₂ and 6.0 NH per nm²", "note": "1s of C in Ru(EtCp)(dmpd) (which has no bond to the surface), bonded to 2 H, C and Ru; counted from free Ru(EtCp)(dmpd)'s C bonded to 2 H, C and Ru; its sort is unchecked against measurements", "r²SCAN": -0.69, "HSE06": -0.68, "PBEsol": -0.72}, {"member": "hydroxylated α-Al₂O₃(0001), with 15.3 bridging OH per nm²", "note": "1s of C in Ru(EtCp)(dmpd) (which has no bond to the surface), bonded to 2 H, C and Ru; counted from free Ru(EtCp)(dmpd)'s C bonded to 2 H, C and Ru; its sort is unchecked against measurements", "r²SCAN": -1.03, "HSE06": -1.04, "PBEsol": -1.05}, {"member": "hydroxylated monoclinic HfO₂(-111), with 2.3 terminal OH and 2.3 bridging OH per nm²", "note": "1s of C in Ru(EtCp)(dmpd), bonded to 2 H, C and Ru, and to Hf of the surface; counted from free Ru(EtCp)(dmpd)'s C bonded to 2 H, C and Ru; its sort is unchecked against measurements", "HSE06": -0.13, "PBEsol": -0.21}, {"member": "amorphous SiO₂ with 4.1 OH per nm²", "note": "1s of C in Ru(EtCp)(dmpd) (which has no bond to the surface), bonded to 2 H, C and Ru; counted from free Ru(EtCp)(dmpd)'s C bonded to 2 H, C and Ru; its sort is unchecked against measurements", "r²SCAN": 0.2, "HSE06": 0.21, "PBEsol": 0.16}, {"member": "α-cristobalite SiO₂(101) with 4.9 single silanols per nm²", "note": "1s of C in Ru(EtCp)(dmpd) (which has no bond to the surface), bonded to 2 H, C and Ru; counted from free Ru(EtCp)(dmpd)'s C bonded to 2 H, C and Ru; its sort is unchecked against measurements", "r²SCAN": 0.11, "HSE06": 0.11, "PBEsol": 0.06}]}, {"quantity": "shift from free Ru(EtCp)(dmpd)'s C bonded to H, 2 C and Ru, in eV", "methods_and_checks": ["Plane-wave PAW DFT in VASP 6.6.1, as the difference of total energies with and without a core hole, corrected on a surface for the hole's periodic images. Each functional takes the same structure, which r²SCAN+rVV10 in our DFT code relaxed, mostly from a learned potential's proposal. Each element's binding energies are tied to one measured line, so the functionals' agreement on their size shows little, and it's their changes between members that test them. The runs have a frozen core, and on our test molecules r²SCAN's 2p shifts of Al, Si, P and S were on average 6 to 7% larger than all-electron PySCF's, by up to 0.6 eV, and some metals' were off by as large a share or more. A small shift whose initial- and final-state parts nearly cancel can be off by a larger one. A member with unlike atoms of an element gives the sort that its note names. Unless the quantity names an element, that atom can be of another element from one member to the next, as the one that binds comes first. Outside metals each face has its own zero, its vacuum level, so a change of binding energy between faces includes that of their potentials, and spectra wouldn't show it as it stands. Members can differ in their site and coverage, and their own records have the known errors."], "members": [{"member": "bare Ru(0001)", "note": "1s of C in Ru(EtCp)(dmpd), bonded to H and 2 C, and to 2 Ru of the surface; counted from free Ru(EtCp)(dmpd)'s C bonded to H, 2 C and Ru (the one at 289.94 eV in r²SCAN, 1.43, 1.43 and 2.20 Å from its heavy neighbours); its own record has a doubt; its sort is unchecked against measurements. Of its like atoms that share a line, only the one with the hole gives the shift. They differ in the gas, so a step to another member can include a change of atom.", "r²SCAN": -0.2, "RPBE": -0.29, "PBEsol": -0.05}, {"member": "Ru(0001), with a quarter layer of O in hcp hollows (2×2)", "note": "1s of C in Ru(EtCp)(dmpd), bonded to H, 2 C and Ru; counted from free Ru(EtCp)(dmpd)'s C bonded to H, 2 C and Ru (the one at 289.97 eV in r²SCAN, 1.43, 1.43 and 2.18 Å from its heavy neighbours); its sort is unchecked against measurements. Of its like atoms that share a line, only the one with the hole gives the shift. They differ in the gas, so a step to another member can include a change of atom.", "r²SCAN": 0.33, "RPBE": 0.19, "PBEsol": 0.31}, {"member": "bare Mo(110)", "note": "1s of C in Ru(EtCp)(dmpd), bonded to H, 2 C and Ru, and to Mo of the surface; counted from free Ru(EtCp)(dmpd)'s C bonded to H, 2 C and Ru (the one at 289.82 eV in r²SCAN, 1.42, 1.43 and 2.20 Å from its heavy neighbours); its own record has a doubt; its sort is unchecked against measurements", "r²SCAN": -0.39, "RPBE": -0.52, "PBEsol": -0.33}, {"member": "bare W(110)", "note": "1s of C in Ru(EtCp)(dmpd), bonded to H, 2 C and Ru, and to W of the surface; counted from free Ru(EtCp)(dmpd)'s C bonded to H, 2 C and Ru (the one at 289.85 eV in r²SCAN, 1.43, 1.43 and 2.19 Å from its heavy neighbours); its own record has a doubt; its sort is unchecked against measurements", "r²SCAN": -0.12, "RPBE": -0.27, "PBEsol": -0.12}, {"member": "β-Si₃N₄(0001) with 6.0 NH₂ and 6.0 NH per nm²", "note": "1s of C in Ru(EtCp)(dmpd) (which has no bond to the surface), bonded to H, 2 C and Ru; counted from free Ru(EtCp)(dmpd)'s C bonded to H, 2 C and Ru (the one at 289.78 eV in r²SCAN, 1.43, 1.43 and 2.22 Å from its heavy neighbours); its sort is unchecked against measurements. Of its like atoms that share a line, only the one with the hole gives the shift. They differ in the gas, so a step to another member can include a change of atom.", "r²SCAN": -0.46, "HSE06": -0.46, "PBEsol": -0.51}, {"member": "hydroxylated α-Al₂O₃(0001), with 15.3 bridging OH per nm²", "note": "1s of C in Ru(EtCp)(dmpd) (which has no bond to the surface), bonded to H, 2 C and Ru; counted from free Ru(EtCp)(dmpd)'s C bonded to H, 2 C and Ru (the one at 289.94 eV in r²SCAN, 1.43, 1.43 and 2.20 Å from its heavy neighbours); its sort is unchecked against measurements. Of its like atoms that share a line, only the one with the hole gives the shift. They differ in the gas, so a step to another member can include a change of atom.", "r²SCAN": -0.93, "HSE06": -0.95, "PBEsol": -0.96}, {"member": "hydroxylated monoclinic HfO₂(-111), with 2.3 terminal OH and 2.3 bridging OH per nm²", "note": "1s of C in Ru(EtCp)(dmpd), bonded to H, 2 C and Ru; counted from free Ru(EtCp)(dmpd)'s C bonded to H, 2 C and Ru (the mean of 5 such atoms, at 289.87 eV in r²SCAN, which lie from 289.78 to 289.97); its sort is unchecked against measurements", "r²SCAN": 0.0, "HSE06": 0.01, "PBEsol": -0.06}, {"member": "amorphous SiO₂ with 4.1 OH per nm²", "note": "1s of C in Ru(EtCp)(dmpd) (which has no bond to the surface), bonded to H, 2 C and Ru; counted from free Ru(EtCp)(dmpd)'s C bonded to H, 2 C and Ru (the one at 289.78 eV in r²SCAN, 1.43, 1.43 and 2.22 Å from its heavy neighbours); its sort is unchecked against measurements. Of its like atoms that share a line, only the one with the hole gives the shift. They differ in the gas, so a step to another member can include a change of atom.", "r²SCAN": 0.12, "HSE06": 0.1, "PBEsol": 0.05}, {"member": "α-cristobalite SiO₂(101) with 4.9 single silanols per nm²", "note": "1s of C in Ru(EtCp)(dmpd) (which has no bond to the surface), bonded to H, 2 C and Ru; counted from free Ru(EtCp)(dmpd)'s C bonded to H, 2 C and Ru (the mean of 5 such atoms, at 289.87 eV in r²SCAN, which lie from 289.78 to 289.97); its sort is unchecked against measurements", "r²SCAN": 0.34, "HSE06": 0.34, "PBEsol": 0.3}], "agreement": {"margin": 0.1, "all methods": {"on_each_member's_sign": {"agree": 6, "disagree": 0, "too_close_to_tell": 3}, "on_each_pair's_order": {"agree": 29, "disagree": 0, "too_close_to_tell": 7}}, "PBEsol against r²SCAN": {"on_each_member's_sign": {"agree": 6, "disagree": 0, "too_close_to_tell": 3}, "on_each_pair's_order": {"agree": 30, "disagree": 0, "too_close_to_tell": 6}, "mean_difference": -0.00667, "mean_absolute_difference_as_percent_of_the_mean_size": 16.6, "mean_absolute_difference_in_changes_between_members_as_percent_of_their_mean_size": 15.7}, "HSE06 against r²SCAN": {"on_each_member's_sign": {"agree": 3, "disagree": 0, "too_close_to_tell": 2}, "on_each_pair's_order": {"agree": 9, "disagree": 0, "too_close_to_tell": 1}, "mean_difference": -0.006, "mean_absolute_difference_as_percent_of_the_mean_size": 2.7, "mean_absolute_difference_in_changes_between_members_as_percent_of_their_mean_size": 2.6}, "RPBE against r²SCAN": {"on_each_member's_sign": {"agree": 4, "disagree": 0}, "on_each_pair's_order": {"agree": 5, "disagree": 0, "too_close_to_tell": 1}, "mean_difference": -0.128, "mean_absolute_difference_as_percent_of_the_mean_size": 49.0, "mean_absolute_difference_in_changes_between_members_as_percent_of_their_mean_size": 8.5}}}, {"quantity": "shift from free Ru(EtCp)(dmpd)'s C bonded to 3 C and Ru, in eV", "methods_and_checks": ["Plane-wave PAW DFT in VASP 6.6.1, as the difference of total energies with and without a core hole, corrected on a surface for the hole's periodic images. Each functional takes the same structure, which r²SCAN+rVV10 in our DFT code relaxed, mostly from a learned potential's proposal. Each element's binding energies are tied to one measured line, so the functionals' agreement on their size shows little, and it's their changes between members that test them. The runs have a frozen core, and on our test molecules r²SCAN's 2p shifts of Al, Si, P and S were on average 6 to 7% larger than all-electron PySCF's, by up to 0.6 eV, and some metals' were off by as large a share or more. A small shift whose initial- and final-state parts nearly cancel can be off by a larger one. A member with unlike atoms of an element gives the sort that its note names. Unless the quantity names an element, that atom can be of another element from one member to the next, as the one that binds comes first. Outside metals each face has its own zero, its vacuum level, so a change of binding energy between faces includes that of their potentials, and spectra wouldn't show it as it stands. Members can differ in their site and coverage, and their own records have the known errors."], "members": [{"member": "bare Ru(0001)", "note": "1s of C in Ru(EtCp)(dmpd), bonded to 3 C and Ru; counted from free Ru(EtCp)(dmpd)'s C bonded to 3 C and Ru (the mean of 3 such atoms, at 290.18 eV in r²SCAN, which lie from 290.13 to 290.21); its own record has a doubt; its sort is unchecked against measurements", "r²SCAN": -0.34, "RPBE": -0.44, "PBEsol": -0.21}, {"member": "Ru(0001), with a quarter layer of O in hcp hollows (2×2)", "note": "1s of C in Ru(EtCp)(dmpd), bonded to 3 C and Ru; counted from free Ru(EtCp)(dmpd)'s C bonded to 3 C and Ru (the mean of 3 such atoms, at 290.18 eV in r²SCAN, which lie from 290.13 to 290.21); its sort is unchecked against measurements", "r²SCAN": 0.36, "RPBE": 0.21, "PBEsol": 0.34}, {"member": "bare Mo(110)", "note": "1s of C in Ru(EtCp)(dmpd), bonded to 3 C, and to Mo of the surface; counted from free Ru(EtCp)(dmpd)'s C bonded to 3 C and Ru (the one at 290.21 eV in r²SCAN, 1.43, 1.43, 1.51 and 2.15 Å from its heavy neighbours); its own record has a doubt; its sort is unchecked against measurements", "r²SCAN": -1.5, "RPBE": -1.55, "PBEsol": -1.34}, {"member": "bare W(110)", "note": "1s of C in Ru(EtCp)(dmpd), bonded to 3 C, and to W of the surface; counted from free Ru(EtCp)(dmpd)'s C bonded to 3 C and Ru (the one at 290.21 eV in r²SCAN, 1.43, 1.43, 1.51 and 2.15 Å from its heavy neighbours); its own record has a doubt; its sort is unchecked against measurements", "r²SCAN": -1.2, "RPBE": -1.28, "PBEsol": -1.13}, {"member": "β-Si₃N₄(0001) with 6.0 NH₂ and 6.0 NH per nm²", "note": "1s of C in Ru(EtCp)(dmpd) (which has no bond to the surface), bonded to 3 C and Ru; counted from free Ru(EtCp)(dmpd)'s C bonded to 3 C and Ru (the mean of 3 such atoms, at 290.18 eV in r²SCAN, which lie from 290.13 to 290.21); its sort is unchecked against measurements", "r²SCAN": -0.54, "HSE06": -0.53, "PBEsol": -0.58}, {"member": "hydroxylated α-Al₂O₃(0001), with 15.3 bridging OH per nm²", "note": "1s of C in Ru(EtCp)(dmpd) (which has no bond to the surface), bonded to 3 C and Ru; counted from free Ru(EtCp)(dmpd)'s C bonded to 3 C and Ru (the mean of 3 such atoms, at 290.18 eV in r²SCAN, which lie from 290.13 to 290.21); its sort is unchecked against measurements", "r²SCAN": -0.78, "HSE06": -0.78, "PBEsol": -0.82}, {"member": "hydroxylated monoclinic HfO₂(-111), with 2.3 terminal OH and 2.3 bridging OH per nm²", "note": "1s of C in Ru(EtCp)(dmpd), bonded to 3 C and Ru; counted from free Ru(EtCp)(dmpd)'s C bonded to 3 C and Ru (the mean of 3 such atoms, at 290.18 eV in r²SCAN, which lie from 290.13 to 290.21); its sort is unchecked against measurements", "r²SCAN": 0.01, "HSE06": 0.02, "PBEsol": -0.06}, {"member": "amorphous SiO₂ with 4.1 OH per nm²", "note": "1s of C in Ru(EtCp)(dmpd) (which has no bond to the surface), bonded to 3 C and Ru; counted from free Ru(EtCp)(dmpd)'s C bonded to 3 C and Ru (the mean of 3 such atoms, at 290.18 eV in r²SCAN, which lie from 290.13 to 290.21); its sort is unchecked against measurements", "r²SCAN": 0.21, "HSE06": 0.23, "PBEsol": 0.16}, {"member": "α-cristobalite SiO₂(101) with 4.9 single silanols per nm²", "note": "1s of C in Ru(EtCp)(dmpd) (which has no bond to the surface), bonded to 3 C and Ru; counted from free Ru(EtCp)(dmpd)'s C bonded to 3 C and Ru (the mean of 3 such atoms, at 290.18 eV in r²SCAN, which lie from 290.13 to 290.21); its sort is unchecked against measurements", "r²SCAN": 0.24, "HSE06": 0.25, "PBEsol": 0.19}], "agreement": {"margin": 0.1, "all methods": {"on_each_member's_sign": {"agree": 8, "disagree": 0, "too_close_to_tell": 1}, "on_each_pair's_order": {"agree": 35, "disagree": 0, "too_close_to_tell": 1}}, "PBEsol against r²SCAN": {"on_each_member's_sign": {"agree": 8, "disagree": 0, "too_close_to_tell": 1}, "on_each_pair's_order": {"agree": 35, "disagree": 0, "too_close_to_tell": 1}, "mean_difference": 0.01, "mean_absolute_difference_as_percent_of_the_mean_size": 12.2, "mean_absolute_difference_in_changes_between_members_as_percent_of_their_mean_size": 12.0}, "HSE06 against r²SCAN": {"on_each_member's_sign": {"agree": 4, "disagree": 0, "too_close_to_tell": 1}, "on_each_pair's_order": {"agree": 9, "disagree": 0, "too_close_to_tell": 1}, "mean_difference": 0.01, "mean_absolute_difference_as_percent_of_the_mean_size": 2.8, "mean_absolute_difference_in_changes_between_members_as_percent_of_their_mean_size": 1.4}, "RPBE against r²SCAN": {"on_each_member's_sign": {"agree": 4, "disagree": 0}, "on_each_pair's_order": {"agree": 6, "disagree": 0}, "mean_difference": -0.095, "mean_absolute_difference_as_percent_of_the_mean_size": 11.2, "mean_absolute_difference_in_changes_between_members_as_percent_of_their_mean_size": 5.0}}}, {"quantity": "shift from free Ru(EtCp)(dmpd)'s C bonded to 3 H and C, in eV", "methods_and_checks": ["Plane-wave PAW DFT in VASP 6.6.1, as the difference of total energies with and without a core hole, corrected on a surface for the hole's periodic images. Each functional takes the same structure, which r²SCAN+rVV10 in our DFT code relaxed, mostly from a learned potential's proposal. Each element's binding energies are tied to one measured line, so the functionals' agreement on their size shows little, and it's their changes between members that test them. The runs have a frozen core, and on our test molecules r²SCAN's 2p shifts of Al, Si, P and S were on average 6 to 7% larger than all-electron PySCF's, by up to 0.6 eV, and some metals' were off by as large a share or more. A small shift whose initial- and final-state parts nearly cancel can be off by a larger one. A member with unlike atoms of an element gives the sort that its note names. Unless the quantity names an element, that atom can be of another element from one member to the next, as the one that binds comes first. Outside metals each face has its own zero, its vacuum level, so a change of binding energy between faces includes that of their potentials, and spectra wouldn't show it as it stands. Members can differ in their site and coverage, and their own records have the known errors."], "members": [{"member": "bare Ru(0001)", "note": "1s of C in Ru(EtCp)(dmpd), bonded to 3 H and C; counted from free Ru(EtCp)(dmpd)'s C bonded to 3 H and C (the mean of 3 such atoms, at 290.25 eV in r²SCAN); its own record has a doubt; its sort is unchecked against measurements", "r²SCAN": -0.16, "RPBE": -0.29, "PBEsol": -0.11}, {"member": "Ru(0001), with a quarter layer of O in hcp hollows (2×2)", "note": "1s of C in Ru(EtCp)(dmpd), bonded to 3 H and C; counted from free Ru(EtCp)(dmpd)'s C bonded to 3 H and C (the mean of 3 such atoms, at 290.25 eV in r²SCAN); its own record has a doubt; its sort is unchecked against measurements. With a hole in every cell the work function is under 2 eV, so the species probably draws too many electrons.", "RPBE": -0.26, "PBEsol": -0.17}, {"member": "bare Mo(110)", "note": "1s of C in Ru(EtCp)(dmpd), bonded to 3 H and C; counted from free Ru(EtCp)(dmpd)'s C bonded to 3 H and C (the mean of 3 such atoms, at 290.25 eV in r²SCAN); its own record has a doubt; its sort is unchecked against measurements. With a hole in every cell the work function is under 2 eV, so the species probably draws too many electrons.", "r²SCAN": 0.03, "RPBE": -0.1, "PBEsol": 0.04}, {"member": "bare W(110)", "note": "1s of C in Ru(EtCp)(dmpd), bonded to 3 H and C; counted from free Ru(EtCp)(dmpd)'s C bonded to 3 H and C (the mean of 3 such atoms, at 290.25 eV in r²SCAN); its own record has a doubt; its sort is unchecked against measurements", "r²SCAN": -0.33, "RPBE": -0.51, "PBEsol": -0.37}, {"member": "β-Si₃N₄(0001) with 6.0 NH₂ and 6.0 NH per nm²", "note": "1s of C in Ru(EtCp)(dmpd) (which has no bond to the surface), bonded to 3 H and C; counted from free Ru(EtCp)(dmpd)'s C bonded to 3 H and C (the mean of 3 such atoms, at 290.25 eV in r²SCAN); its sort is unchecked against measurements", "r²SCAN": -0.48, "HSE06": -0.46, "PBEsol": -0.51}, {"member": "hydroxylated α-Al₂O₃(0001), with 15.3 bridging OH per nm²", "note": "1s of C in Ru(EtCp)(dmpd) (which has no bond to the surface), bonded to 3 H and C; counted from free Ru(EtCp)(dmpd)'s C bonded to 3 H and C (the mean of 3 such atoms, at 290.25 eV in r²SCAN); its sort is unchecked against measurements", "r²SCAN": -0.66, "HSE06": -0.66, "PBEsol": -0.69}, {"member": "hydroxylated monoclinic HfO₂(-111), with 2.3 terminal OH and 2.3 bridging OH per nm²", "note": "1s of C in Ru(EtCp)(dmpd), bonded to 3 H and C; counted from free Ru(EtCp)(dmpd)'s C bonded to 3 H and C (the mean of 3 such atoms, at 290.25 eV in r²SCAN); its sort is unchecked against measurements", "r²SCAN": -0.25, "HSE06": -0.23, "PBEsol": -0.32}, {"member": "amorphous SiO₂ with 4.1 OH per nm²", "note": "1s of C in Ru(EtCp)(dmpd) (which has no bond to the surface), bonded to 3 H and C; the mean of 1 at -0.40 and 2 at 0.08 in r²SCAN; counted from free Ru(EtCp)(dmpd)'s C bonded to 3 H and C (the one at 290.23 eV in r²SCAN, 1.52 Å from its heavy neighbour) and free Ru(EtCp)(dmpd)'s C bonded to 3 H and C (the mean of 2 such atoms, at 290.27 eV in r²SCAN); its sort is unchecked against measurements", "r²SCAN": -0.08, "HSE06": -0.07, "PBEsol": -0.12}, {"member": "α-cristobalite SiO₂(101) with 4.9 single silanols per nm²", "note": "1s of C in Ru(EtCp)(dmpd) (which has no bond to the surface), bonded to 3 H and C; counted from free Ru(EtCp)(dmpd)'s C bonded to 3 H and C (the mean of 3 such atoms, at 290.25 eV in r²SCAN); its sort is unchecked against measurements", "r²SCAN": -0.05, "HSE06": -0.04, "PBEsol": -0.09}]}, {"quantity": "shift from free Ru(EtCp)(dmpd)'s C bonded to 2 H and 2 C, in eV", "methods_and_checks": ["Plane-wave PAW DFT in VASP 6.6.1, as the difference of total energies with and without a core hole, corrected on a surface for the hole's periodic images. Each functional takes the same structure, which r²SCAN+rVV10 in our DFT code relaxed, mostly from a learned potential's proposal. Each element's binding energies are tied to one measured line, so the functionals' agreement on their size shows little, and it's their changes between members that test them. The runs have a frozen core, and on our test molecules r²SCAN's 2p shifts of Al, Si, P and S were on average 6 to 7% larger than all-electron PySCF's, by up to 0.6 eV, and some metals' were off by as large a share or more. A small shift whose initial- and final-state parts nearly cancel can be off by a larger one. A member with unlike atoms of an element gives the sort that its note names. Unless the quantity names an element, that atom can be of another element from one member to the next, as the one that binds comes first. Outside metals each face has its own zero, its vacuum level, so a change of binding energy between faces includes that of their potentials, and spectra wouldn't show it as it stands. Members can differ in their site and coverage, and their own records have the known errors."], "members": [{"member": "bare Ru(0001)", "note": "1s of C in Ru(EtCp)(dmpd), bonded to 2 H and 2 C; counted from free Ru(EtCp)(dmpd)'s C bonded to 2 H and 2 C; its own record has a doubt; its sort is unchecked against measurements. With a hole in every cell the work function is under 2 eV, so the species probably draws too many electrons.", "r²SCAN": -0.05, "RPBE": -0.19, "PBEsol": -0.01}, {"member": "Ru(0001), with a quarter layer of O in hcp hollows (2×2)", "note": "1s of C in Ru(EtCp)(dmpd), bonded to 2 H and 2 C; counted from free Ru(EtCp)(dmpd)'s C bonded to 2 H and 2 C; its own record has a doubt; its sort is unchecked against measurements. With a hole in every cell the work function is under 2 eV, so the species probably draws too many electrons.", "r²SCAN": 0.02, "RPBE": -0.08, "PBEsol": -0.01}, {"member": "bare Mo(110)", "note": "1s of C in Ru(EtCp)(dmpd), bonded to 2 H and 2 C; counted from free Ru(EtCp)(dmpd)'s C bonded to 2 H and 2 C; its own record has a doubt; its sort is unchecked against measurements", "r²SCAN": -0.67, "RPBE": -0.83, "PBEsol": -0.68}, {"member": "β-Si₃N₄(0001) with 6.0 NH₂ and 6.0 NH per nm²", "note": "1s of C in Ru(EtCp)(dmpd) (which has no bond to the surface), bonded to 2 H and 2 C; counted from free Ru(EtCp)(dmpd)'s C bonded to 2 H and 2 C; its sort is unchecked against measurements", "r²SCAN": -0.69, "HSE06": -0.68, "PBEsol": -0.73}, {"member": "hydroxylated α-Al₂O₃(0001), with 15.3 bridging OH per nm²", "note": "1s of C in Ru(EtCp)(dmpd) (which has no bond to the surface), bonded to 2 H and 2 C; counted from free Ru(EtCp)(dmpd)'s C bonded to 2 H and 2 C; its sort is unchecked against measurements", "r²SCAN": -0.77, "HSE06": -0.77, "PBEsol": -0.8}, {"member": "hydroxylated monoclinic HfO₂(-111), with 2.3 terminal OH and 2.3 bridging OH per nm²", "note": "1s of C in Ru(EtCp)(dmpd), bonded to 2 H and 2 C; counted from free Ru(EtCp)(dmpd)'s C bonded to 2 H and 2 C; its sort is unchecked against measurements", "r²SCAN": -0.37, "HSE06": -0.36, "PBEsol": -0.43}, {"member": "amorphous SiO₂ with 4.1 OH per nm²", "note": "1s of C in Ru(EtCp)(dmpd) (which has no bond to the surface), bonded to 2 H and 2 C; counted from free Ru(EtCp)(dmpd)'s C bonded to 2 H and 2 C; its sort is unchecked against measurements", "r²SCAN": -0.34, "HSE06": -0.33, "PBEsol": -0.38}, {"member": "α-cristobalite SiO₂(101) with 4.9 single silanols per nm²", "note": "1s of C in Ru(EtCp)(dmpd) (which has no bond to the surface), bonded to 2 H and 2 C; counted from free Ru(EtCp)(dmpd)'s C bonded to 2 H and 2 C; its sort is unchecked against measurements", "r²SCAN": 0.04, "HSE06": 0.05, "PBEsol": 0.0}], "agreement": {"margin": 0.1, "all methods": {"on_each_member's_sign": {"agree": 5, "disagree": 0, "too_close_to_tell": 3}, "on_each_pair's_order": {"agree": 21, "disagree": 0, "too_close_to_tell": 7}}, "PBEsol against r²SCAN": {"on_each_member's_sign": {"agree": 5, "disagree": 0, "too_close_to_tell": 3}, "on_each_pair's_order": {"agree": 21, "disagree": 0, "too_close_to_tell": 7}, "mean_difference": -0.0263, "mean_absolute_difference_as_percent_of_the_mean_size": 9.8, "mean_absolute_difference_in_changes_between_members_as_percent_of_their_mean_size": 8.0}, "HSE06 against r²SCAN": {"on_each_member's_sign": {"agree": 4, "disagree": 0, "too_close_to_tell": 1}, "on_each_pair's_order": {"agree": 8, "disagree": 0, "too_close_to_tell": 2}, "mean_difference": 0.008, "mean_absolute_difference_as_percent_of_the_mean_size": 1.8, "mean_absolute_difference_in_changes_between_members_as_percent_of_their_mean_size": 1.0}, "RPBE against r²SCAN": {"on_each_member's_sign": {"agree": 1, "disagree": 0, "too_close_to_tell": 2}, "on_each_pair's_order": {"agree": 2, "disagree": 0, "too_close_to_tell": 1}, "mean_difference": -0.133, "mean_absolute_difference_as_percent_of_the_mean_size": 54.1, "mean_absolute_difference_in_changes_between_members_as_percent_of_their_mean_size": 8.7}}}, {"quantity": "shift from the substrate's own line, of a surface atom that the species has changed, in eV", "methods_and_checks": ["Plane-wave PAW DFT in VASP 6.6.1, as the difference of total energies with and without a core hole, corrected on a surface for the hole's periodic images. Each functional takes the same structure, which r²SCAN+rVV10 in our DFT code relaxed, mostly from a learned potential's proposal. Each element's binding energies are tied to one measured line, so the functionals' agreement on their size shows little, and it's their changes between members that test them. The runs have a frozen core, and on our test molecules r²SCAN's 2p shifts of Al, Si, P and S were on average 6 to 7% larger than all-electron PySCF's, by up to 0.6 eV, and some metals' were off by as large a share or more. A small shift whose initial- and final-state parts nearly cancel can be off by a larger one. A member with unlike atoms of an element gives the sort that its note names. Unless the quantity names an element, that atom can be of another element from one member to the next, as the one that binds comes first. Outside metals each face has its own zero, its vacuum level, so a change of binding energy between faces includes that of their potentials, and spectra wouldn't show it as it stands. Members can differ in their site and coverage, and their own records have the known errors."], "members": [{"member": "bare Ru(0001)", "note": "3d5/2 of surface Ru bonded to 9 Ru, and to C and Ru of the species; its own record has a doubt; its sort is unchecked against measurements", "r²SCAN": -0.21, "RPBE": -0.19, "PBEsol": -0.18}, {"member": "Ru(0001), with a quarter layer of O in hcp hollows (2×2)", "note": "3d5/2 of surface Ru bonded to 9 Ru, and to C of the species; its sort is unchecked against measurements", "r²SCAN": -0.41, "RPBE": -0.38, "PBEsol": -0.35}, {"member": "bare Mo(110)", "note": "3d5/2 of surface Mo bonded to 10 Mo, and to C and Ru of the species; its own record has a doubt; its sort is unchecked against measurements", "r²SCAN": -0.1, "RPBE": -0.11, "PBEsol": -0.11}, {"member": "bare W(110)", "note": "4f7/2 of surface W bonded to 10 W, and to 2 C and Ru of the species; its own record has a doubt; its sort is unchecked against measurements", "r²SCAN": -0.13, "RPBE": -0.11, "PBEsol": -0.1}, {"member": "hydroxylated monoclinic HfO₂(-111), with 2.3 terminal OH and 2.3 bridging OH per nm²", "note": "4f7/2 of surface Hf bonded to 6 O, and to C of the species; its own record has a doubt; its sort is unchecked against measurements. Its energy was slow to settle, probably as electrons drifted into a level that the hole pulls down, so every functional's value may include some or all of that transfer.", "HSE06": 0.22}]}, {"quantity": "Ru 3d5/2 binding energy from the clean face's vacuum level, in eV", "methods_and_checks": ["Plane-wave PAW DFT in VASP 6.6.1, as the difference of total energies with and without a core hole, corrected on a surface for the hole's periodic images. Each functional takes the same structure, which r²SCAN+rVV10 in our DFT code relaxed, mostly from a learned potential's proposal. Each element's binding energies are tied to one measured line, so the functionals' agreement on their size shows little, and it's their changes between members that test them. The runs have a frozen core, and on our test molecules r²SCAN's 2p shifts of Al, Si, P and S were on average 6 to 7% larger than all-electron PySCF's, by up to 0.6 eV, and some metals' were off by as large a share or more. A small shift whose initial- and final-state parts nearly cancel can be off by a larger one. A member with unlike atoms of an element gives the sort that its note names. Unless the quantity names an element, that atom can be of another element from one member to the next, as the one that binds comes first. Outside metals each face has its own zero, its vacuum level, so a change of binding energy between faces includes that of their potentials, and spectra wouldn't show it as it stands. Members can differ in their site and coverage, and their own records have the known errors."], "members": [{"member": "β-Si₃N₄(0001) with 6.0 NH₂ and 6.0 NH per nm²", "note": "3d5/2 of Ru in Ru(EtCp)(dmpd) (which has no bond to the surface), bonded to 10 C; its sort is unchecked against measurements", "r²SCAN": 285.02, "HSE06": 285.03, "PBEsol": 284.91}, {"member": "hydroxylated α-Al₂O₃(0001), with 15.3 bridging OH per nm²", "note": "3d5/2 of Ru in Ru(EtCp)(dmpd) (which has no bond to the surface), bonded to 10 C; its sort is unchecked against measurements", "r²SCAN": 284.8, "HSE06": 284.79, "PBEsol": 284.69}, {"member": "hydroxylated monoclinic HfO₂(-111), with 2.3 terminal OH and 2.3 bridging OH per nm²", "note": "3d5/2 of Ru in Ru(EtCp)(dmpd), bonded to 10 C; its sort is unchecked against measurements", "r²SCAN": 285.62, "HSE06": 285.64, "PBEsol": 285.49}, {"member": "amorphous SiO₂ with 4.1 OH per nm²", "note": "3d5/2 of Ru in Ru(EtCp)(dmpd) (which has no bond to the surface), bonded to 10 C; its sort is unchecked against measurements", "r²SCAN": 285.87, "HSE06": 285.88, "PBEsol": 285.75}, {"member": "α-cristobalite SiO₂(101) with 4.9 single silanols per nm²", "note": "3d5/2 of Ru in Ru(EtCp)(dmpd) (which has no bond to the surface), bonded to 10 C; its sort is unchecked against measurements", "r²SCAN": 285.99, "HSE06": 286.0, "PBEsol": 285.87}], "agreement": {"margin": 0.1, "all methods": {"on_each_member's_sign": {"agree": 5, "disagree": 0}, "on_each_pair's_order": {"agree": 10, "disagree": 0}}, "HSE06 against r²SCAN": {"on_each_member's_sign": {"agree": 5, "disagree": 0}, "on_each_pair's_order": {"agree": 10, "disagree": 0}, "mean_difference": 0.008, "mean_absolute_difference_as_percent_of_the_mean_size": 0.0, "mean_absolute_difference_in_changes_between_members_as_percent_of_their_mean_size": 1.9}, "PBEsol against r²SCAN": {"on_each_member's_sign": {"agree": 5, "disagree": 0}, "on_each_pair's_order": {"agree": 10, "disagree": 0}, "mean_difference": -0.118, "mean_absolute_difference_as_percent_of_the_mean_size": 0.0, "mean_absolute_difference_in_changes_between_members_as_percent_of_their_mean_size": 1.5}}}, {"quantity": "C 1s binding energy from the clean face's vacuum level, in eV", "methods_and_checks": ["Plane-wave PAW DFT in VASP 6.6.1, as the difference of total energies with and without a core hole, corrected on a surface for the hole's periodic images. Each functional takes the same structure, which r²SCAN+rVV10 in our DFT code relaxed, mostly from a learned potential's proposal. Each element's binding energies are tied to one measured line, so the functionals' agreement on their size shows little, and it's their changes between members that test them. The runs have a frozen core, and on our test molecules r²SCAN's 2p shifts of Al, Si, P and S were on average 6 to 7% larger than all-electron PySCF's, by up to 0.6 eV, and some metals' were off by as large a share or more. A small shift whose initial- and final-state parts nearly cancel can be off by a larger one. A member with unlike atoms of an element gives the sort that its note names. Unless the quantity names an element, that atom can be of another element from one member to the next, as the one that binds comes first. Outside metals each face has its own zero, its vacuum level, so a change of binding energy between faces includes that of their potentials, and spectra wouldn't show it as it stands. Members can differ in their site and coverage, and their own records have the known errors."], "members": [{"member": "β-Si₃N₄(0001) with 6.0 NH₂ and 6.0 NH per nm²", "note": "1s of C in Ru(EtCp)(dmpd) (which has no bond to the surface), bonded to H, 2 C and Ru; its sort is unchecked against measurements", "r²SCAN": 289.32, "HSE06": 289.41, "PBEsol": 289.4}, {"member": "hydroxylated α-Al₂O₃(0001), with 15.3 bridging OH per nm²", "note": "1s of C in Ru(EtCp)(dmpd) (which has no bond to the surface), bonded to 2 H, C and Ru; its sort is unchecked against measurements", "r²SCAN": 288.0, "HSE06": 288.03, "PBEsol": 288.12}, {"member": "hydroxylated monoclinic HfO₂(-111), with 2.3 terminal OH and 2.3 bridging OH per nm²", "note": "1s of C in Ru(EtCp)(dmpd), bonded to 2 H, C and Ru, and to Hf of the surface; its sort is unchecked against measurements", "r²SCAN": 288.88, "HSE06": 288.94, "PBEsol": 288.97}, {"member": "amorphous SiO₂ with 4.1 OH per nm²", "note": "1s of C in Ru(EtCp)(dmpd) (which has no bond to the surface), bonded to H, 2 C and Ru; its sort is unchecked against measurements", "r²SCAN": 289.9, "HSE06": 289.97, "PBEsol": 289.97}, {"member": "α-cristobalite SiO₂(101) with 4.9 single silanols per nm²", "note": "1s of C in Ru(EtCp)(dmpd) (which has no bond to the surface), bonded to 2 H, C and Ru; its sort is unchecked against measurements", "r²SCAN": 289.14, "HSE06": 289.18, "PBEsol": 289.24}]}]}